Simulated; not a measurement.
{"subject": "A step of wet etching: the Ge–O bond of GeH(SiH₃)₂–OH, attacked in water by HCl, with 3 further water molecules", "context": "The cluster is a free molecule that stands for one site of SiGe, with no lattice to hold it. The etchant is met in hydrochloric acid and the SC-2 clean. Clusters and etchants are crossed systematically, so this needn't be a workable etch, and one step's rate isn't a film's etch rate.", "cluster_smiles": "[SiH3][GeH:1]([SiH3])[OH:2]", "etchant_smiles": "[ClH:3]", "numbered_atoms": "1 is the centre, 2 leaves it, and 3 or an atom like it attacks. Protons on N, O, S and halogens are free to move, so the names are of the starting forms.", "total_charge": 0, "method": {"search": "A learned potential (OrbMol-v2), with a correction for the solvent that we fitted to DFT, searched at random for the complexes, intermediates and saddles, with protons passing directly or by way of the other molecules. It kept only paths on which the named etchant breaks the named bond, though a water may bind the centre too, and which leave the cluster's other bonds whole. So an attack by another of the molecules, on another bond or on a capping group may be faster. Most of that search ran on a quicker network that we taught to copy the potential, which then refined the lowest. All structures are closed shells, so no path by way of radicals, or of the solid's own electrons and holes, was searched.", "structures_and_vibrations": "B3LYP-D4 in PySCF, in a C-PCM continuum of water with SMD's radii (but at least 2 Å for metals), then converged the lowest candidates, followed each saddle downhill to both its ends by relaxations in short steps, and gave the vibrations, by differences of its forces. Its basis is def2-SVP on H to F, and def2-TZVP on heavier atoms without the main groups' f functions, with diffuse functions on N, chalcogens and halogens. Every structure, vibration and energy here is from DFT or beyond. ", "energies": "Final energies are single points by PySCF, in the def2-TZVPD basis with density fitting, in SMD's continuum of water at 25 °C, with SMD18's radii for Br and I and at least 2 Å for each metal. Elements past Kr have def2's scalar-relativistic core potentials, and there is no other relativity, no spin–orbit coupling and no counterpoise correction. The second continuum is C-PCM, with 1.2 times the van der Waals radii (1.32 Å for H, and at least 2.4 Å for metals) and no surface tensions. The values in a vacuum are on the same structures. There most ions with two or more negative charges don't bind their last electrons, which only the basis holds in. CCSD(T) is a composite estimate of its basis limit in a vacuum, with ωB97M-V's solvation energy added: Hartree–Fock in quadruple zeta, MP2's correlation extrapolated from triple and quadruple zeta (both by PySCF), and Psi4's DLPNO-CCSD(T) less its local MP2 in triple zeta, with its normal cut-offs, but for a tight one on pairs and looser ones on triples. The bases are jun-cc-pV(n+d)Z for H, B to F and Al to Cl, cc-pwCVnZ for the d block, and aug-cc-pwCVnZ less its highest diffuse shell for the heavier p block, with core potentials from Cu on. The d block's outer cores and the heavier p block's d shells are correlated, and other cores are frozen. On 14 small reactions of ours, the local approximation was 0.014 eV (0.6% of their mean size) from canonical CCSD(T) on average, and at most 0.04 eV (3%), and bound every complex a little too weakly. ωB97M-V was repeated in def2-QZVPPD, as a check of the basis. Psi4 repeated ωB97M-V as a second code, with PCMSolver's IEF-PCM on the same spheres, in the median of five tilings. It began from PySCF's orbitals in a small basis, and took from PySCF SMD's surface tensions and any core potentials' integrals.", "charges_and_bond_orders": "Charges, Wiberg's bond orders (both in intrinsic atomic orbitals) and frontier levels are ωB97M-V's in SMD. Atoms are numbered by their lines in that point's own structure, and angles are in degrees.", "free_energies": "A free energy adds to each method's energy the zero-point and thermal terms of a rigid rotor and harmonic oscillator, with Grimme's free-rotor entropy for soft modes, at 1 mol/L. Each state is the lowest arrangement that was found for it, with no symmetry number or entropy of conformers, so values are for one bond. Changes of conformer and of hydrogen bonds, the moves of protons away from an intermediate's centre or within the reactants' and products' complexes, and a metal's uptake of water are all taken to be fast.", "barriers_and_rates": "The barrier is the largest rise in free energy along the path, from the separate reactants, their complex, or any intermediate that is reached before that rise's top. B3LYP-D4, with estimated thermal terms, judges which minima off the path are so reached. But where such a minimum seemed deep enough to raise the barrier, and its way in lay within about 30 kJ/mol of that top, ωB97M-V at 25 °C settles it for all methods. Every method's barrier is along the path that is lowest by ωB97M-V, which needn't be its own lowest. Rates are Eyring's, with no tunnelling or recrossing. The continuum is that of pure water at 25 °C at every temperature, which is a rough stand-in for a hot or concentrated bath, and its own entropy is counted in the energy. Bringing molecules together costs a gas's entropy here, so a barrier from the separate reactants probably grows too fast with temperature, by roughly 15 kJ/mol in 100 K, and these rates give no reliable activation energy."}, "known_errors": "These calculations missed their check against measurements, in every method. On 31 measured rates of molecules in water, ωB97M-V's barriers are 13 kJ/mol (17%) off on average, which is over a hundredfold in rate. It orders 49 of 53 clearly different pairs of molecules' rates rightly, but its differences are about as far off as the measured ones are large. Against 19 etch rates of Si, Ge and their compounds, each taken as one site's barrier, it's 27 kJ/mol (30%) off, and orders only 16 of 21 clear pairs rightly, so it doesn't predict selectivities. Its 22 activation energies are 30 kJ/mol (51%) too low on average. No molecule tested an oxidation, fluoride's attack on Si, or any bond of Si or Ge but Si–O, and nothing tested HfO₂, ZrO₂, a low-k film or any III–V compound but AlN. In our own tests, three new searches in place of the one, with an earlier and less thorough way of following them up, moved 102 barriers by 4 kJ/mol (6%) on average, 13 of them by over 10, and by at most 26. Converging and vibrating the structures again in a triple-zeta basis on every atom moved 21 smaller cases' barriers by 1.2 kJ/mol (1.4%) on average, and by at most 4. The forces leave out the grid's response. Adding it, on a finer grid, moved 34 structures' free energies by 0.3 kJ/mol on average (0.4% of a typical barrier), and by at most 3.", "separate_reactants": {"about": "The zero of every level is the cluster alone at 1 mol/L, and the etchant together with its waters at 1 mol/L, each in the continuum. That leaves out the coming together of Cl⁻ and H₃O⁺ from a dilute bath, whose free energy is +22 kJ/mol by ωB97M-V at 1 mol/L, from three waters round each.", "cluster": {"centre": "Ge2", "centre's_charge": 0.5, "centre's_neighbours": [{"atoms": "Ge2–O1", "group": "OH, which leaves", "length_ang": 1.845, "bond_order": 0.73, "charge": -0.89, "hydrogen_bonds_accepted": 0}, {"atoms": "Ge2–Si3", "group": "SiH₃", "length_ang": 2.402, "bond_order": 0.96, "charge": 0.42, "angle_from_the_leaving_atom": 108}, {"atoms": "Ge2–Si4", "group": "SiH₃", "length_ang": 2.402, "bond_order": 0.96, "charge": 0.42, "angle_from_the_leaving_atom": 108}, {"atoms": "Ge2–H6", "group": "H", "length_ang": 1.542, "bond_order": 0.95, "charge": -0.08, "angle_from_the_leaving_atom": 101}], "highest_filled_eV": -9.269, "lowest_empty_eV": 0.856}, "etchant_with_its_waters": {"molecules": "Cl⁻ + H₃O⁺ + 2 H₂O", "highest_filled_eV": -9.665}}, "mechanism": "associative: the centre takes a new group, and the bond breaks afterwards", "lowest_path_found": [{"point": "the reactants' complex", "molecules": "GeSi₂H₉O⁺ + Cl⁻ + 3 H₂O", "free_energy_at_25_C_kJ_per_mol": {"ωB97M-V": 8.1, "PBE0-D3(BJ)": 7.0, "r²SCAN-D4": 11.8, "LC-ωPBE-D3(BJ)": 8.3, "ωB97M-V in C-PCM": 5.9}, "energy_without_thermal_terms_by_ωB97M-V_kJ_per_mol": -43.1, "centre": "Ge2", "centre's_charge": 0.46, "centre's_neighbours": [{"atoms": "Ge2–O4", "group": "OH₂, which leaves", "length_ang": 1.917, "bond_order": 0.6, "charge": -0.69, "hydrogen_bonds_accepted": 0}, {"atoms": "Ge2–Si1", "group": "SiH₃", "length_ang": 2.4, "bond_order": 0.97, "charge": 0.44, "angle_from_the_leaving_atom": 106}, {"atoms": "Ge2–Si3", "group": "SiH₃", "length_ang": 2.398, "bond_order": 0.98, "charge": 0.46, "angle_from_the_leaving_atom": 102}, {"atoms": "Ge2–H12", "group": "H", "length_ang": 1.538, "bond_order": 0.96, "charge": -0.05, "angle_from_the_leaving_atom": 100}]}, {"point": "saddle 1", "what": "Between the two ends of its descents, Ge2–Cl5 forms, H18 moves from O6 to O4 and H20 moves from O7 to O6.", "unstable_mode_per_cm": "430i", "that_mode_mostly_changes": ["O6–H20", "O7–H20"], "free_energy_at_25_C_kJ_per_mol": {"ωB97M-V": 15.8, "PBE0-D3(BJ)": 18.1, "r²SCAN-D4": 17.6, "LC-ωPBE-D3(BJ)": 15.5, "ωB97M-V in C-PCM": 15.8}, "energy_without_thermal_terms_by_ωB97M-V_kJ_per_mol": -34.2, "centre": "Ge2", "centre's_charge": 0.43, "centre's_neighbours": [{"atoms": "Ge2–O4", "group": "OH, which leaves", "length_ang": 1.906, "bond_order": 0.6, "charge": -0.85, "hydrogen_bonds_accepted": 1}, {"atoms": "Ge2–Si1", "group": "SiH₃", "length_ang": 2.391, "bond_order": 0.97, "charge": 0.42, "angle_from_the_leaving_atom": 104}, {"atoms": "Ge2–Si3", "group": "SiH₃", "length_ang": 2.391, "bond_order": 0.97, "charge": 0.44, "angle_from_the_leaving_atom": 106}, {"atoms": "Ge2–Cl5", "group": "Cl", "length_ang": 3.021, "bond_order": 0.15, "charge": -0.75, "hydrogen_bonds_accepted": 1, "angle_from_the_leaving_atom": 171}, {"atoms": "Ge2–H12", "group": "H", "length_ang": 1.533, "bond_order": 0.95, "charge": -0.08, "angle_from_the_leaving_atom": 95}], "other_changing_bonds": [{"atoms": "O4–H18", "length_ang": 1.565, "bond_order": 0.18}, {"atoms": "O6–H18", "length_ang": 1.022, "bond_order": 0.66}, {"atoms": "O6–H20", "length_ang": 1.264, "bond_order": 0.37}, {"atoms": "O7–H20", "length_ang": 1.161, "bond_order": 0.47}]}, {"point": "intermediate 1", "what": "an adduct", "molecules": "GeSi₂H₉OCl + 3 H₂O", "free_energy_at_25_C_kJ_per_mol": {"ωB97M-V": -17.5, "PBE0-D3(BJ)": -9.0, "r²SCAN-D4": -4.1, "LC-ωPBE-D3(BJ)": -12.9, "ωB97M-V in C-PCM": -22.9}, "energy_without_thermal_terms_by_ωB97M-V_kJ_per_mol": -64.5, "centre": "Ge2", "centre's_charge": 0.3, "centre's_neighbours": [{"atoms": "Ge2–O4", "group": "OH₂, which leaves", "length_ang": 2.468, "bond_order": 0.17, "charge": -0.76, "hydrogen_bonds_accepted": 0}, {"atoms": "Ge2–Si1", "group": "SiH₃", "length_ang": 2.391, "bond_order": 0.98, "charge": 0.45, "angle_from_the_leaving_atom": 90}, {"atoms": "Ge2–Si3", "group": "SiH₃", "length_ang": 2.389, "bond_order": 0.97, "charge": 0.47, "angle_from_the_leaving_atom": 81}, {"atoms": "Ge2–Cl5", "group": "Cl", "length_ang": 2.382, "bond_order": 0.6, "charge": -0.5, "hydrogen_bonds_accepted": 1, "angle_from_the_leaving_atom": 174}, {"atoms": "Ge2–H12", "group": "H", "length_ang": 1.533, "bond_order": 0.95, "charge": -0.06, "angle_from_the_leaving_atom": 79}]}, {"point": "held point 1", "what": "No lower saddle was found for this part, in which Ge2–O4 breaks. In its place this is the structure relaxed with Ge2–O4 held apart, from which DFT falls to the bonded side when it's let go.", "force_left_on_that_bond_eV_per_ang": 0.07, "free_energy_at_25_C_kJ_per_mol": {"ωB97M-V": -11.4, "PBE0-D3(BJ)": -4.4, "r²SCAN-D4": 2.4, "LC-ωPBE-D3(BJ)": -9.7, "ωB97M-V in C-PCM": -9.1}, "energy_without_thermal_terms_by_ωB97M-V_kJ_per_mol": -56.2, "centre": "Ge2", "centre's_charge": 0.28, "centre's_neighbours": [{"atoms": "Ge2–O4", "group": "OH₂, which leaves", "length_ang": 3.458, "bond_order": 0, "charge": -0.85, "hydrogen_bonds_accepted": 0}, {"atoms": "Ge2–Si1", "group": "SiH₃", "length_ang": 2.395, "bond_order": 0.97, "charge": 0.45, "angle_from_the_leaving_atom": 82}, {"atoms": "Ge2–Si3", "group": "SiH₃", "length_ang": 2.395, "bond_order": 0.97, "charge": 0.45, "angle_from_the_leaving_atom": 82}, {"atoms": "Ge2–Cl5", "group": "Cl", "length_ang": 2.262, "bond_order": 0.78, "charge": -0.42, "hydrogen_bonds_accepted": 0, "angle_from_the_leaving_atom": 171}, {"atoms": "Ge2–H12", "group": "H", "length_ang": 1.537, "bond_order": 0.95, "charge": -0.06, "angle_from_the_leaving_atom": 69}]}, {"point": "the products' complex", "molecules": "GeSi₂H₇Cl + 4 H₂O", "free_energy_at_25_C_kJ_per_mol": {"ωB97M-V": -17.0, "PBE0-D3(BJ)": -10.5, "r²SCAN-D4": -4.6, "LC-ωPBE-D3(BJ)": -13.6, "ωB97M-V in C-PCM": -21.0}, "energy_without_thermal_terms_by_ωB97M-V_kJ_per_mol": -67.4, "centre": "Ge2", "centre's_charge": 0.29, "centre's_neighbours": [{"atoms": "Ge2–O4", "group": "OH₂, which leaves", "length_ang": 2.708, "bond_order": 0.1, "charge": -0.74, "hydrogen_bonds_accepted": 1}, {"atoms": "Ge2–Si1", "group": "SiH₃", "length_ang": 2.395, "bond_order": 0.97, "charge": 0.45}, {"atoms": "Ge2–Si3", "group": "SiH₃", "length_ang": 2.394, "bond_order": 0.97, "charge": 0.46}, {"atoms": "Ge2–Cl5", "group": "Cl", "length_ang": 2.299, "bond_order": 0.71, "charge": -0.47, "hydrogen_bonds_accepted": 0}, {"atoms": "Ge2–H12", "group": "H", "length_ang": 1.537, "bond_order": 0.95, "charge": -0.06}]}], "barrier": {"at_25_C_kJ_per_mol": {"ωB97M-V": 15.8, "PBE0-D3(BJ)": 18.1, "r²SCAN-D4": 17.6, "LC-ωPBE-D3(BJ)": 15.5, "ωB97M-V in C-PCM": 18.7}, "range_over_the_methods_kJ_per_mol": 3.2, "that_range_as_percent_of_ωB97M-V's_barrier": 20, "by_ωB97M-V_it_runs": "from the separate reactants to saddle 1", "its_parts_by_ωB97M-V_kJ_per_mol": {"energy_in_a_vacuum": -46.1, "the_continuum": 11.9, "zero_point_energy": -0.5, "thermal_enthalpy": 1.4, "minus_T_times_entropy": 49.1}, "the_same_rise_by_the_structures'_B3LYP-D4_kJ_per_mol": 20.4, "the_same_rise_in_repeats_kJ_per_mol": {"ωB97M-V/def2-QZVPPD": 17.6, "ωB97M-V by Psi4": 15.6}}, "rates": [{"celsius": 25, "barrier_by_ωB97M-V_kJ_per_mol": 15.8, "log10_of_the_rate_per_second_with_1_mol_per_L_of_etchant_with_its_parts_together": {"ωB97M-V": 10.0, "PBE0-D3(BJ)": 9.6, "r²SCAN-D4": 9.7, "LC-ωPBE-D3(BJ)": 10.1, "ωB97M-V in C-PCM": 9.5}}, {"celsius": 80, "barrier_by_ωB97M-V_kJ_per_mol": 25.4, "log10_of_the_rate_per_second_with_1_mol_per_L_of_etchant_with_its_parts_together": {"ωB97M-V": 9.1, "PBE0-D3(BJ)": 8.8, "r²SCAN-D4": 8.8, "LC-ωPBE-D3(BJ)": 9.2, "ωB97M-V in C-PCM": 9.1}}], "another_path": {"mechanism": "direct: no adduct of the new group was found to lie on the path", "points": ["the reactants' complex", {"point": "saddle 2", "what": "Between the two ends of its descents, Ge2–Cl5 forms, Ge2–O4 breaks, H21 moves from O7 to O8 and H23 moves from O8 to O4.", "unstable_mode_per_cm": "522i", "that_mode_mostly_changes": ["O8–H21", "O7–H21"], "free_energy_at_25_C_kJ_per_mol": {"ωB97M-V": 29.1, "PBE0-D3(BJ)": 30.7, "r²SCAN-D4": 29.8, "LC-ωPBE-D3(BJ)": 30.7, "ωB97M-V in C-PCM": 24.7}, "energy_without_thermal_terms_by_ωB97M-V_kJ_per_mol": -24.1, "centre": "Ge2", "centre's_charge": 0.42, "centre's_neighbours": [{"atoms": "Ge2–O4", "group": "OH, which leaves", "length_ang": 1.943, "bond_order": 0.55, "charge": -0.81, "hydrogen_bonds_accepted": 2}, {"atoms": "Ge2–Si1", "group": "SiH₃", "length_ang": 2.385, "bond_order": 0.98, "charge": 0.44, "angle_from_the_leaving_atom": 99}, {"atoms": "Ge2–Si3", "group": "SiH₃", "length_ang": 2.386, "bond_order": 0.97, "charge": 0.44, "angle_from_the_leaving_atom": 102}, {"atoms": "Ge2–Cl5", "group": "Cl", "length_ang": 2.893, "bond_order": 0.21, "charge": -0.79, "hydrogen_bonds_accepted": 0, "angle_from_the_leaving_atom": 178}, {"atoms": "Ge2–H12", "group": "H", "length_ang": 1.538, "bond_order": 0.94, "charge": -0.08, "angle_from_the_leaving_atom": 99}], "other_changing_bonds": [{"atoms": "O4–H23", "length_ang": 1.564, "bond_order": 0.18}, {"atoms": "O7–H21", "length_ang": 1.174, "bond_order": 0.45}, {"atoms": "O8–H21", "length_ang": 1.249, "bond_order": 0.38}, {"atoms": "O8–H23", "length_ang": 1.023, "bond_order": 0.66}]}, "the products' complex"], "barrier_at_25_C_kJ_per_mol": {"ωB97M-V": 29.1, "PBE0-D3(BJ)": 30.7, "r²SCAN-D4": 29.8, "LC-ωPBE-D3(BJ)": 30.7, "ωB97M-V in C-PCM": 27.6}}, "other_minima": [{"point": "intermediate 2", "what": "an adduct", "molecules": "GeSi₂H₁₁O₂⁺ + Cl⁻ + 2 H₂O", "free_energy_at_25_C_kJ_per_mol": {"ωB97M-V": 4.1, "PBE0-D3(BJ)": 12.8, "r²SCAN-D4": 14.3, "LC-ωPBE-D3(BJ)": 8.0, "ωB97M-V in C-PCM": -3.0}, "energy_without_thermal_terms_by_ωB97M-V_kJ_per_mol": -47.6, "centre": "Ge2", "centre's_charge": 0.43, "centre's_neighbours": [{"atoms": "Ge2–O4", "group": "OH₂, which leaves", "length_ang": 2.529, "bond_order": 0.15, "charge": -0.74, "hydrogen_bonds_accepted": 0}, {"atoms": "Ge2–Si1", "group": "SiH₃", "length_ang": 2.392, "bond_order": 0.98, "charge": 0.46, "angle_from_the_leaving_atom": 84}, {"atoms": "Ge2–Si3", "group": "SiH₃", "length_ang": 2.395, "bond_order": 0.97, "charge": 0.45, "angle_from_the_leaving_atom": 82}, {"atoms": "Ge2–O6", "group": "OH₂", "length_ang": 2.004, "bond_order": 0.48, "charge": -0.69, "hydrogen_bonds_accepted": 0, "angle_from_the_leaving_atom": 174}, {"atoms": "Ge2–H12", "group": "H", "length_ang": 1.533, "bond_order": 0.96, "charge": -0.05, "angle_from_the_leaving_atom": 80}]}], "net_reaction": {"about": "That bond's reaction with the neutral reagent, between separate molecules in the continuum with no explicit water, each at 1 mol/L but for water, which is pure. Against eight measured equilibria, ωB97M-V's net reactions are 28 kJ/mol (109%) too favourable for the four in which HF replaces a borate's OH, and 6 (47%) off on average for the rest.", "smiles": "Cl + [OH][GeH]([SiH3])[SiH3] >> O + [SiH3][GeH]([SiH3])[Cl]", "free_energy_at_25_C_kJ_per_mol": {"ωB97M-V": -58.5, "PBE0-D3(BJ)": -61.7, "r²SCAN-D4": -55.8, "LC-ωPBE-D3(BJ)": -56.6, "CCSD(T)": -60.1, "ωB97M-V in C-PCM": -54.6}, "energy_without_thermal_terms_by_ωB97M-V_kJ_per_mol": -73.1}, "other_saddles_or_held_points": {"about": "These are the structures' own B3LYP-D4 energies, with no thermal terms, above the reactants' complex. None is on the paths above.", "list": [{"between": ["the reactants' complex", "intermediate 2"], "is_a_saddle": false, "energy_kJ_per_mol": 16.5, "changing_bonds_ang": ["Ge–O 3.46"]}, {"between": ["intermediate 2", "intermediate 1"], "is_a_saddle": true, "energy_kJ_per_mol": 29.6, "changing_bonds_ang": ["Ge–Cl 3.05"]}, {"between": ["intermediate 2", "a side reaction's product"], "is_a_saddle": true, "energy_kJ_per_mol": 32.5, "changing_bonds_ang": ["Ge–O 3.29", "Ge–Cl 3.59"]}]}, "starts_in_the_search": 11013, "series": ["Ge–OH, with H or SiH₃ on the centre, in which what changes is the number of SiH₃ groups on the centre", "GeH(SiH₃)₂–OH with each etchant"], "structures_ang": {"the separate cluster": ["O -0.062 -1.923 1.148", "Ge 0.509 -0.267 0.570", "Si -1.205 1.333 1.089", "Si 1.058 -0.444 -1.761", "H -0.868 -2.200 0.685", "H 1.766 -0.060 1.440", "H -2.443 0.994 0.341", "H -0.759 2.695 0.695", "H -1.500 1.316 2.546", "H -0.163 -0.792 -2.533", "H 1.589 0.853 -2.253", "H 2.079 -1.503 -1.968"], "the reactants' complex": ["Si -0.258 1.873 -1.249", "Ge 1.661 0.696 -0.415", "Si 2.781 1.585 1.510", "O 0.991 -0.975 0.244", "Cl -3.455 -0.632 1.305", "O -0.547 -0.702 2.262", "O -2.689 -1.394 -1.598", "O -0.182 -2.345 -1.532", "H -0.909 1.080 -2.319", "H 0.202 3.177 -1.789", "H -1.205 2.094 -0.130", "H 2.605 0.181 -1.514", "H 1.787 1.761 2.597", "H 3.368 2.895 1.139", "H 3.847 0.648 1.941", "H 0.515 -1.564 -0.468", "H -2.945 -1.112 -0.682", "H 0.358 -0.879 1.054", "H -1.126 -2.022 -1.569", "H -0.359 0.153 2.681", "H -2.710 -0.580 -2.125", "H -1.497 -0.649 1.969", "H -0.234 -3.288 -1.312"], "saddle 1": ["Si -0.160 -0.902 1.800", "Ge 0.693 -0.743 -0.428", "Si 1.578 -2.755 -1.371", "O 2.155 0.471 -0.282", "Cl -1.876 -2.298 -0.764", "O 0.983 2.743 0.078", "O -1.393 2.473 0.469", "O -2.814 0.680 -0.738", "H 0.770 -0.183 2.719", "H -1.501 -0.286 1.942", "H -0.214 -2.321 2.231", "H -0.098 0.122 -1.416", "H 3.061 -2.654 -1.475", "H 1.033 -2.990 -2.732", "H 1.254 -3.916 -0.504", "H 2.791 0.214 0.403", "H -2.509 -0.263 -0.753", "H 1.504 1.870 -0.019", "H 1.362 3.213 0.839", "H -0.249 2.550 0.282", "H -1.553 2.333 1.418", "H -1.877 1.723 -0.029", "H -2.942 0.918 -1.670"], "intermediate 1": ["Si -0.822 -0.111 -1.848", "Ge -0.193 1.178 0.065", "Si -1.555 2.977 0.849", "O -1.763 -0.128 1.450", "Cl 1.476 2.437 -1.076", "O 3.216 -0.322 -0.892", "O -0.510 -2.502 1.476", "O 1.560 -2.454 -0.301", "H 0.395 -0.558 -2.567", "H -1.645 -1.286 -1.470", "H -1.614 0.771 -2.743", "H 0.771 0.544 1.073", "H -1.263 3.226 2.284", "H -1.278 4.209 0.069", "H -2.985 2.611 0.698", "H -1.346 -1.032 1.495", "H 2.773 0.547 -0.947", "H 2.111 -1.659 -0.502", "H 3.878 -0.215 -0.191", "H -2.643 -0.265 1.066", "H -0.114 -2.718 2.334", "H 1.298 -2.804 -1.166", "H 0.252 -2.447 0.845"], "held point 1": ["Si 1.598 -2.488 -0.083", "Ge 0.140 -1.096 1.211", "Si -2.192 -1.638 1.277", "O -0.723 0.068 -1.928", "Cl 0.803 -1.537 3.328", "O 1.857 1.223 -1.468", "O 0.423 3.217 -0.145", "O -2.042 2.011 -0.361", "H 1.508 -3.869 0.451", "H 2.990 -1.991 0.056", "H 1.200 -2.475 -1.512", "H 0.432 0.408 1.091", "H -2.771 -1.619 -0.088", "H -2.331 -2.995 1.862", "H -2.895 -0.651 2.135", "H -1.258 0.677 -1.374", "H 0.193 0.388 -1.806", "H 2.513 0.783 -0.904", "H 2.356 1.517 -2.248", "H 0.756 3.279 0.763", "H 0.993 2.541 -0.578", "H -1.190 2.485 -0.195", "H -2.364 1.761 0.517"], "the products' complex": ["Si 0.286 -1.553 1.440", "Ge -1.773 -1.472 0.221", "Si -1.674 -1.472 -2.171", "O -0.830 1.025 -0.238", "Cl -2.698 -3.522 0.700", "O 1.433 1.179 -1.703", "O 0.434 2.342 1.842", "O 2.828 1.912 0.546", "H 1.386 -1.020 0.601", "H 0.174 -0.741 2.678", "H 0.584 -2.961 1.803", "H -2.857 -0.567 0.826", "H -2.199 -2.754 -2.703", "H -0.261 -1.310 -2.596", "H -2.479 -0.348 -2.712", "H -1.527 1.564 -0.643", "H 2.025 2.054 1.107", "H -0.050 1.085 -0.853", "H 1.682 0.286 -1.986", "H -0.120 1.880 1.168", "H 0.309 1.837 2.660", "H 2.033 1.391 -0.945", "H 3.292 1.167 0.957"], "saddle 2": ["Si 0.232 -2.176 0.608", "Ge 0.380 -0.054 1.686", "Si -1.564 0.825 2.753", "O 0.529 1.079 0.115", "Cl 0.139 -1.825 3.962", "O 2.192 0.326 -1.874", "O 0.117 -0.037 -3.358", "O -1.359 0.744 -1.609", "H 1.359 -3.055 1.006", "H 0.282 -2.007 -0.871", "H -1.056 -2.828 0.948", "H 1.728 0.288 2.344", "H -1.273 1.280 4.135", "H -2.070 1.998 1.982", "H -2.640 -0.196 2.781", "H 0.671 2.008 0.356", "H 1.670 0.605 -1.073", "H 0.136 0.561 -4.124", "H 2.644 -0.493 -1.618", "H 1.013 0.061 -2.872", "H -0.656 0.363 -2.569", "H -1.801 1.580 -1.829", "H -0.672 0.952 -0.880"], "intermediate 2": ["Si 0.346 -2.827 0.150", "Ge 1.137 -0.572 0.053", "Si 0.322 1.085 1.578", "O 2.506 -1.239 2.073", "Cl 0.740 2.905 -1.954", "O 0.232 -0.012 -1.645", "O -2.361 2.709 -1.478", "O -2.353 -0.011 -1.494", "H 1.487 -3.757 -0.035", "H -0.272 -3.056 1.479", "H -0.664 -3.052 -0.914", "H 2.551 -0.362 -0.500", "H 0.049 0.422 2.878", "H 1.341 2.144 1.771", "H -0.933 1.673 1.056", "H 2.054 -1.637 2.834", "H -1.390 2.853 -1.598", "H 3.226 -1.853 1.859", "H -0.786 -0.071 -1.596", "H -2.559 3.083 -0.605", "H -2.638 -0.359 -0.635", "H 0.432 0.959 -1.842", "H -2.470 0.974 -1.433"]}, "run_times": ["search by a learned potential (OrbMol-v2) plus a model of solvation, 4 runs (11 to 23 atoms): 15 to 1,004 s each on 16 vCPUs (AMD EPYC).", "convergence of saddles, with the descents to their ends, by B3LYP-D4 in C-PCM water, in PySCF, 6 runs (23 atoms): 287 to 706 s each on 8 vCPUs (AMD EPYC, Intel Xeon).", "relaxation of the lowest candidates by B3LYP-D4 in C-PCM water, in PySCF, 4 runs (23 atoms): 291 to 352 s each on 8 vCPUs (AMD EPYC, Intel Xeon).", "vibrations by B3LYP-D4 in C-PCM water, in PySCF, 7 runs (23 atoms): 518 to 849 s each on 16 vCPUs (AMD EPYC, Intel Xeon).", "def2-TZVPD single points in PySCF, in four functionals in SMD water, and in ωB97M-V also in C-PCM and a vacuum, 15 runs (2 to 23 atoms): 9 to 829 s each on 4 vCPUs (AMD EPYC, Intel Xeon).", "relaxation of the lowest candidates by B3LYP-D4 in C-PCM water, in PySCF, 5 runs (2 to 12 atoms): 16 to 324 s each on 4 vCPUs (AMD EPYC).", "vibrations by B3LYP-D4 in C-PCM water, in PySCF, 5 runs (2 to 12 atoms): 7 to 249 s each on 4 vCPUs (AMD EPYC).", "search by a learned potential (OrbMol-v2) plus a model of solvation, 2 runs (2 to 3 atoms): 9 to 10 s each on 4 vCPUs (AMD EPYC).", "ωB97M-V/def2-QZVPPD single point in SMD water, in PySCF, 7 runs (23 atoms): 259 to 367 s each on 8 vCPUs (AMD EPYC, Intel Xeon).", "ωB97M-V/def2-QZVPPD single point in SMD water, in PySCF, 2 runs (11 to 12 atoms): 63 to 87 s each on 4 vCPUs (Intel Xeon)."]}